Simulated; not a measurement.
{"formula": "Y4AuS2", "space_group": "Cmcm", "property": "optical response and colour of a metal", "method": {"name": "r²SCAN", "program": "dft", "known_error": "In our tests on 21 metals, its reflectance near 633 nm missed the measured one by 4 percentage points in the median, but by 19 to 28 in copper, TiN and AuAl₂, and in an earlier test by 38 in VN."}, "notes": ["The spectrum is that of independent particles, without local fields or spin–orbit coupling. The free electrons' damping isn't calculated, but taken as 0.1 eV. The transitions between bands are smeared by 0.1 eV, and their lifetimes, which would smooth peaks and dips, are left out.", "A reflectance is a flat surface's at normal incidence, and the colour is that of its mirror reflection in daylight. They and ε are means over polarisations. The film is free-standing and has that mean ε, and the sunlight is AM1.5G. The sphere is far smaller than the wavelength, and a value for a range is a mean over photon energy.", "The lowest plasmon is taken as the first energy at which ε₁ rises through zero with an ε₂ under 2, or under 5 if that zero is sharp. The strongest peak of energy loss can lie far higher. Over 8 eV ε₁ often grazes zero, so the plasmon can be many eV wide, and another zero could have counted. Its energy hasn't been tested against measurement."], "structure": {"cell": {"a": 3.883, "b": 12.815, "c": 13.61}, "sites": [["Y", "4a", 0, 0, 0], ["Y", "4c", 0, 0.4406, 0.25], ["Y", "8f", 0, 0.2749, 0.6215], ["Au", "4c", 0, 0.1121, 0.25], ["S", "8f", 0, 0.363, 0.0598]], "relaxed_in": "r²SCAN", "starting_structure": "a calculated one from the Alexandria database"}, "values": {"unscreened_plasma_energy_of_free_electrons_eV": 2.35, "least_unscreened_plasma_energy_over_polarisations_eV": 1.7, "polarisation_of_plasmon_and_onset": "along a", "lowest_plasmon_eV": 12.9, "interband_onset_eV": null, "reflectance_percent": {"450 nm": 34, "550 nm": 37, "633 nm": 44, "650 nm": 47}, "permittivity_at_633_nm": {"ε1": -1.2, "ε2": 7.8}, "interband_ε2": {"0.5 eV": 51, "0.75 eV": 30, "1 eV": 25, "1.25 eV": 20, "1.5 eV": 14, "2 eV": 7.5, "3 eV": 6.7, "5 eV": 6.3}, "plasmonic_quality_−ε1/ε2_at_633_nm": 0.15, "colour_CIELAB": {"L*": 68, "a*": 2, "b*": 5, "C*": 5}, "sunlight_absorbed_by_an_opaque_piece_percent": 51, "daylight_through_a_10_nm_film_percent": 47, "width_of_hyperbolic_range_eV": 0.0, "absorption_of_a_small_sphere_in_water_um2_per_um3": {"400 to 700 nm": 27, "700 to 1350 nm": 7.9}, "mean_interband_ε2_from_800_to_2500_nm": 26}, "ground_state": {"method": "r²SCAN", "program": "dft", "energy_above_hull_meV_per_atom": 2, "magnetic_order": "none"}, "notes_on_the_results": {"notes": ["The free electrons' plasma energy is 2.35 eV (3.2 along a, 1.7 along b and 1.8 along c). The plasmon is given for light polarised along a, where the crystal conducts best. That polarisation's ε₁ first rises through zero at 3.03 eV, but with an ε₂ of 4.9 that is too damped to count as a plasmon. With such a loss a zero counts only if its width is under a fifth of its energy, and this one's width is 2.27 eV. The lowest zero that is sharp, or has little loss, is the plasmon at 12.90 eV.", "Up to 8 eV, the mean ε₂ of the transitions between bands has a local peak of 6.5 at 5.3 eV. For light polarised along a, the ε₂ of the transitions between bands is already over 1 at 0.3 eV, the lowest energy that is looked at, so no onset is given. A clear window, in which it stays under 1 just above the plasmon, is looked for only where the plasmon lies under 5 eV.", "At 633 nm, by axis, ε is −2.3 + 6.9i along a, −3.1 + 7.1i along b and 1.8 + 9.4i along c. Depending on the polarisation, it reflects 45% along a, 49% along b and 38% along c, a contrast of 11 points.", "The absorption of a small sphere of it in water has no strong, clear peak between 0.5 and 5 eV. The sphere's plasmon needs ε₁ near −3.5 and a small ε₂.", "From 0.3 eV, the lowest energy that is looked at, to 3.02 eV, ε₁ is negative for one polarisation and positive for another, and that is the widest of several such stretches. But to count as hyperbolic it has to be larger in size than ε₂ in both, and no such range is 0.05 eV wide. Within that stretch it comes nearest at 0.74 eV, where ε is −26 + 38i along a, −6.9 + 41i along b and 11 + 16i along c."]}, "run_times": {"this_property": ["r²SCAN single point with independent-particle optics (14 atoms, 192 k-points, 211 bands, k·p interpolation between the k-points): 3.6 min on 4 vCPUs (AMD EPYC)."]}}